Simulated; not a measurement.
{"formula": "C11H21AlO6", "space_group": "P-1", "property": "Bader charges", "method": {"name": "r²SCAN+rVV10, with Bader's analysis of the density", "program": "our DFT code", "known_error": "In our tests on over 100 crystals, our DFT code's and VASP's mean charges of an element differed by 0.01 e in the median, and by about 0.3 e at most, in perchlorates, where our DFT code's match a calculation with all the electrons."}, "notes": ["Sites are numbered by element in the order of the structure's list, and are given only where an element's atoms differ by 0.05 e or more.", "A Bader charge is not an oxidation state: in a salt it's usually smaller, and in an alloy it also counts how the atoms share the space.", "Our own script averages the atoms' charges, and gives any maximum of the density on a bond between two like atoms of a non-metal or metalloid to those atoms.", "The remaining notes are on the crystal's structure and ground state.", "In a crystal of molecules, the gap in r²SCAN+rVV10 was typically 35 to 45% narrower than by G₀W₀ in our tests."], "structure": {"cell": {"a": 8.023, "b": 8.784, "c": 12.209, "alpha": 70.6, "beta": 71.81, "gamma": 62.86}, "sites": [["Al", "2i", 0.0673, 0.1374, 0.4148], ["H", "2i", 0.038, 0.7916, 0.2706], ["H", "2i", 0.0761, 0.5816, 0.501], ["H", "2i", 0.0941, 0.5229, 0.651], ["H", "2i", 0.0856, 0.5879, 0.9346], ["H", "2i", 0.1641, 0.2273, 0.6218], ["H", "2i", 0.1478, 0.5464, 0.134], ["H", "2i", 0.1907, 0.1056, 0.7681], ["H", "2i", 0.2208, 0.7261, 0.0755], ["H", "2i", 0.2534, 0.6055, 0.5407], ["H", "2i", 0.3049, 0.909, 0.6324], ["H", "2i", 0.2897, 0.522, 0.3139], ["H", "2i", 0.3504, 0.5325, 0.0191], ["H", "2i", 0.4025, 0.1046, 0.2797], ["H", "2i", 0.3963, 0.1059, 0.425], ["H", "2i", 0.4101, 0.3474, 0.695], ["H", "2i", 0.3621, 0.773, 0.264], ["H", "2i", 0.4208, 0.9147, 0.3944], ["H", "2i", 0.4357, 0.0699, 0.8507], ["H", "2i", 0.4643, 0.3363, 0.2566], ["H", "2i", 0.4826, 0.1543, 0.9462], ["H", "2i", 0.4955, 0.6039, 0.6304], ["C", "2i", 0.0846, 0.6936, 0.9631], ["C", "2i", 0.088, 0.8481, 0.767], ["C", "2i", 0.1036, 0.6203, 0.568], ["C", "2i", 0.1142, 0.14, 0.698], ["C", "2i", 0.1209, 0.1902, -0.0058], ["C", "2i", 0.1507, 0.9749, 0.6632], ["C", "2i", 0.2091, 0.6208, 0.0541], ["C", "2i", 0.3481, 0.0583, 0.373], ["C", "2i", 0.4127, 0.1895, 0.8727], ["C", "2i", 0.4431, 0.4459, 0.2896], ["C", "2i", 0.4867, 0.3048, 0.7674], ["O", "2i", 0.0249, 0.2053, 0.24], ["O", "2i", 0.0493, 0.0085, 0.5772], ["O", "2i", 0.1611, 0.8012, 0.8612], ["O", "2i", 0.194, 0.0339, 0.0325], ["O", "2i", 0.2095, 0.2853, 0.91], ["O", "2i", 0.4668, 0.4517, 0.8017]], "relaxed_in": "r²SCAN+rVV10", "starting_structure": "a measured one from the Crystallography Open Database"}, "values": {"mean_charges_e": {"Al": 2.47, "H": 0.03, "C": 0.4, "O": -1.23}, "charges_of_unlike_sites_e": {"H1": 0.02, "H2": -0.02, "H3": -0.02, "H4": 0.11, "H5": 0.04, "H6": 0.04, "H7": 0.03, "H8": 0.07, "H9": -0.03, "H10": 0.07, "H11": 0.02, "H12": 0.05, "H13": -0.03, "H14": -0.03, "H15": 0.04, "H16": 0.03, "H17": -0.02, "H18": 0.06, "H19": 0.05, "H20": 0.09, "H21": 0.01, "C1": 0.44, "C2": 1.63, "C3": -0.71, "C4": -0.01, "C5": 1.68, "C6": 0.59, "C7": -0.01, "C8": -0.7, "C9": 0.42, "C10": 0.49, "C11": 0.53, "O1": -1.29, "O2": -1.44, "O3": -1.15, "O4": -1.23, "O5": -1.15, "O6": -1.13}, "mean_basin_volumes_Å3": {"Al": 4.1, "H": 7.1, "C": 8.9, "O": 15.1}}, "ground_state": {"method": "r²SCAN+rVV10", "program": "our DFT code", "energy_above_hull_meV_per_atom": 240, "magnetic_order": "none"}, "notes_on_the_results": {"notes": ["The basins leave out 4% of the cell, where the density is under 0.001 electrons per bohr³.", "The remaining notes are on the crystal's structure and ground state.", "Its volume ends 6% smaller than in the measured structure from which it began. The calculation leaves out thermal and zero-point expansion."]}, "run_times": {"this_property": ["Our DFT code, r²SCAN+rVV10 single point with Bader charges (78 atoms, 75 k-points): 59 s on 16 vCPUs (AMD EPYC)."]}}